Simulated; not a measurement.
{"material": "amorphous SiO₂/largely crystalline HfO₂ with an oxide layer of 75% Tm and 25% In", "family": "dipole layers between amorphous silica and largely crystalline hafnia", "design": {"dopant": "Tm", "codopant": "In", "share": 25}, "added_cations_1e14_per_cm2": {"In": 1.81, "Tm": 5.44}, "method": "Learned potentials made this structure. NEP89 quenched the two films, and PET-MAD relaxed them, and then, with every mass set to 25 u, melted the middle of the stack at 5000 K, held it at 3200 K for 4.5 ps, cooled it to 1400 K in 9 ps and then to 100 K, and relaxed it. r²SCAN in our DFT code at 500 eV (PAW, Γ point, dipole correction) then relaxed it for up to 12 steps, towards 0.12 eV/Å. Atoms tagged 0 stayed where the potentials put them, and those tagged 2 moved as one body. The undoped stacks' and crystalline oxides' values were calculated beforehand in our DFT code, with the same PAW files. A threshold shift is the vacuum step of a blank, which is the same stack with a layer of HfO₂, less this stack's. The learned potential is poor for open 4f shells, so it melted Lu in place of Tm, and only the DFT relaxation tells the two apart. There Tm is trivalent, with its 4f electrons held in the core, so their levels are left out of the gap.", "check_against_measurements": "This method missed its check: for six elements, differences between mean shifts were 0.32 V off, where 0.25 was allowed and predicting no change gives 0.44. That supports a large change's direction, and not its size. The other quantities are unchecked. No measured shift was compared for In. No measured shift was compared for Tm.", "limits": "There is no silicon channel, gate metal or fixed charge, and the layer was put at the interface by hand. The potentials have no explicit long-range electrostatics. PET-MAD's energies favour large dipoles more than r²SCAN's do, so it probably exaggerates differences between layers. The slab's free faces can set its gap. The melt's height is fixed by an assumed volume for each oxide, which the added thickness mostly repeats.", "note": "This is one small glass. Its step scatters from glass to glass by 0.6 to 1.2 V, depending on the layer, so only the mean of many is a prediction. A state's shares are as our DFT code divides it among the atoms, and another division would give other shares.", "caution": "Some of these results are doubtful; see the notes after them.", "zero_of_the_shifts": "The blank only adds HfO₂ to HfO₂, which should shift nothing, yet its vacuum step lies 0.26 ± 0.05 V from that of the stack with no layer, for an unknown cause. So the zero of these shifts is unsure by about that much, and those from the blank were mostly more negative than the measured ones. This layer's mean shift is negative from the blank and positive from the stack with no layer, so the calculation doesn't show which way it moves a threshold.", "threshold_shift_of_all_cells_V": {"mean": -0.171, "standard_error": 0.075, "cells": 128, "mean_from_the_stack_with_no_layer": 0.094}, "r2SCAN": {"vacuum_step_hafnia_less_silica_eV": -1.164, "slab_gap_eV": 3.465, "highest_filled_state_shares": {"O": 0.96, "Si": 0.0, "Hf": 0.04, "Tm": 0.0, "In": 0.0}, "lowest_empty_state_shares": {"O": 0.56, "Si": 0.03, "Hf": 0.1, "Tm": 0.03, "In": 0.27}, "threshold_shift_V": 0.39, "largest_force_left_eV_per_angstrom": 0.066, "dopants": {"In": {"effective_coordination_number": 4.28, "oxygen_bond_angstrom": 2.102, "share_of_its_oxygens_on_Si": 0.56, "share_of_its_oxygens_on_Hf": 0.67}, "Tm": {"effective_coordination_number": 4.98, "oxygen_bond_angstrom": 2.195, "share_of_its_oxygens_on_Si": 0.52, "share_of_its_oxygens_on_Hf": 0.56}}, "Si_O_Si_bridges": 40, "oxygens_on_one_Si": 16, "O_O_bonds": 0}, "structure_from_the_learned_potentials": {"cell_angstrom": [10.5, 10.5, 29.0], "elements": "O O O O O O Si O O O O Si O Si O O O O O O Si Si O O O Si O O Si Si O O Si O O O Si Si O O O Si O Si O Si O O O O O Si Si Si O O Si Si O Si O Si O Si O O O Si O O O Si O O O Hf O O O Hf Hf Hf O O O Hf Hf O O O O O O O O O O O Hf O O Hf O Hf O Hf O O Hf Hf O O Hf O O Hf Hf Hf O O O O O Hf Hf Hf O O O O O O Hf O O O Hf Hf O O Hf Hf O O O O O O Tm Tm O O Tm O O O Tm O O O In Tm Tm In", "tags": "10001101011011010100010001101011110100110100101110011000110110110010001012112222121121221212222111111221211221212112211222212111121221121112221211111111111111111111", "positions_angstrom": [[10.197, 4.447, 13.37], [0.661, 9.747, 8.121], [6.392, 0.08, 5.856], [7.056, 6.276, 7.746], [8.939, 1.056, 11.709], [6.515, 4.482, 9.589], [3.548, 4.322, 8.368], [8.869, 5.265, 18.065], [1.014, 5.761, 5.498], [2.217, 9.103, 10.637], [7.052, 5.502, 11.874], [2.032, 4.522, 5.797], [5.221, 2.037, 13.677], [6.447, 9.268, 9.9], [0.21, 8.219, 6.003], [8.526, 2.049, 9.387], [8.786, 9.761, 6.846], [3.645, 5.49, 9.41], [6.623, 9.384, 8.271], [3.448, 2.837, 9.016], [7.683, 5.137, 8.677], [7.385, 7.058, 12.096], [4.848, 4.446, 7.399], [6.923, 8.059, 5.921], [3.56, 4.6, 5.146], [10.2, 6.699, 9.506], [4.224, 0.165, 14.966], [0.083, 6.417, 7.91], [1.605, 10.119, 9.393], [8.781, 2.547, 7.871], [7.177, 8.088, 10.822], [1.893, 2.754, 14.137], [3.763, 9.087, 11.352], [6.778, 3.8, 16.115], [0.452, 0.403, 5.743], [0.493, 10.38, 12.711], [10.4, 6.648, 6.3], [6.131, 1.59, 6.424], [0.889, 6.319, 10.624], [9.015, 6.917, 12.51], [1.228, 3.154, 5.348], [1.022, 3.586, 13.02], [7.602, 1.926, 6.983], [0.953, 1.858, 6.309], [9.958, 8.219, 10.058], [5.069, 4.354, 5.792], [8.818, 5.812, 9.672], [4.862, 8.969, 10.188], [6.913, 2.77, 11.41], [2.431, 1.623, 6.919], [10.278, 2.245, 7.364], [0.057, 1.027, 11.639], [7.748, 1.558, 10.724], [3.51, 1.493, 8.111], [5.62, 2.829, 5.472], [5.017, 1.381, 7.577], [3.032, 9.92, 15.768], [6.25, 4.262, 11.19], [8.871, 6.285, 5.813], [5.067, 0.436, 13.575], [0.681, 0.65, 10.203], [7.275, 6.494, 6.155], [4.776, 4.412, 11.848], [9.729, 5.967, 13.729], [2.263, 4.556, 7.409], [8.531, 4.134, 7.739], [6.811, 0.253, 10.467], [10.399, 9.663, 6.676], [6.222, 5.468, 5.4], [3.064, 0.186, 8.92], [3.644, 7.711, 12.258], [7.186, 9.444, 6.736], [10.492, 3.414, 19.474], [4.009, 10.208, 23.842], [2.744, 8.636, 19.322], [9.042, 4.561, 19.986], [9.246, 2.561, 21.841], [7.506, 7.767, 23.797], [7.512, 10.21, 23.845], [5.757, 3.808, 23.425], [5.799, 2.255, 19.686], [7.508, 1.15, 22.32], [7.402, 1.085, 20.152], [3.922, 5.601, 14.998], [4.007, 2.515, 23.792], [7.425, 8.961, 15.25], [4.012, 6.395, 22.319], [9.259, 0.031, 22.031], [0.587, 2.51, 11.92], [4.006, 4.958, 23.85], [9.253, 9.076, 14.444], [2.252, 2.554, 21.84], [0.512, 4.954, 23.854], [9.254, 7.808, 21.839], [5.761, 0.032, 22.028], [7.725, 6.363, 20.119], [1.057, 0.977, 20.102], [5.986, 1.34, 17.978], [1.802, 2.936, 19.741], [1.698, 0.314, 15.657], [2.228, 1.913, 18.034], [5.761, 9.06, 23.417], [5.754, 2.558, 21.837], [3.804, 4.666, 17.22], [7.507, 4.959, 23.854], [9.33, 7.432, 18.58], [1.812, 4.502, 16.367], [0.502, 2.512, 23.795], [9.256, 3.809, 23.429], [5.88, 5.521, 19.659], [5.76, 5.279, 22.035], [5.587, 8.2, 15.863], [7.509, 6.398, 22.325], [3.976, 2.993, 16.037], [3.965, 1.248, 20.132], [2.262, 9.057, 23.417], [0.512, 6.392, 22.322], [7.604, 5.512, 16.576], [4.125, 6.384, 20.127], [2.268, 7.804, 21.833], [7.501, 2.516, 23.797], [4.016, 7.765, 23.79], [9.26, 5.282, 22.042], [2.106, 6.717, 19.306], [4.008, 1.146, 22.317], [1.591, 2.495, 16.153], [0.214, 6.286, 20.104], [10.235, 2.032, 15.743], [7.562, 0.024, 16.453], [0.517, 7.763, 23.789], [9.2, 9.327, 18.875], [2.26, 5.276, 22.032], [9.26, 9.061, 23.422], [6.214, 8.992, 18.928], [5.803, 6.001, 17.703], [0.51, 10.204, 23.848], [7.502, 10.319, 18.544], [2.593, 0.09, 19.19], [4.857, 3.872, 18.856], [2.257, 0.028, 22.028], [0.508, 1.144, 22.322], [2.258, 3.808, 23.425], [0.643, 7.247, 17.716], [5.761, 7.807, 21.833], [0.593, 6.842, 13.916], [6.602, 7.573, 13.43], [6.487, 10.274, 13.9], [3.171, 6.635, 17.465], [2.924, 5.89, 11.193], [1.632, 6.639, 15.896], [2.451, 4.669, 18.922], [2.818, 8.409, 15.19], [0.274, 8.221, 11.992], [4.168, 10.319, 12.339], [8.129, 7.603, 16.927], [3.494, 9.974, 17.323], [3.912, 3.747, 13.829], [7.173, 3.847, 19.91], [8.7, 5.851, 14.937], [2.231, 4.537, 12.57], [10.261, 0.255, 14.78], [5.977, 1.902, 15.956], [4.714, 8.165, 17.817], [4.593, 7.408, 14.243]]}, "structure_after_r2SCAN": {"cell_angstrom": [10.5, 10.5, 29.0], "elements": "O O O O O O Si O O O O Si O Si O O O O O O Si Si O O O Si O O Si Si O O Si O O O Si Si O O O Si O Si O Si O O O O O Si Si Si O O Si Si O Si O Si O Si O O O Si O O O Si O O O Hf O O O Hf Hf Hf O O O Hf Hf O O O O O O O O O O O Hf O O Hf O Hf O Hf O O Hf Hf O O Hf O O Hf Hf Hf O O O O O Hf Hf Hf O O O O O O Hf O O O Hf Hf O O Hf Hf O O O O O O Tm Tm O O Tm O O O Tm O O O In Tm Tm In", "tags": "10001101011011010100010001101011110100110100101110011000110110110010001012112222121121221212222111111221211221212112211222212111121221121112221211111111111111111111", "positions_angstrom": [[10.079, 4.425, 13.102], [0.661, 9.747, 8.121], [6.392, 0.08, 5.856], [7.056, 6.276, 7.746], [8.911, 1.084, 11.696], [6.497, 4.45, 9.534], [3.548, 4.322, 8.368], [8.651, 5.296, 17.742], [1.014, 5.761, 5.498], [2.158, 9.043, 10.539], [6.923, 5.456, 11.849], [2.032, 4.522, 5.797], [5.1, 2.052, 13.466], [6.398, 9.262, 9.873], [0.21, 8.219, 6.003], [8.516, 2.029, 9.378], [8.786, 9.761, 6.846], [3.626, 5.531, 9.364], [6.623, 9.384, 8.271], [3.448, 2.837, 9.016], [7.683, 5.137, 8.677], [7.265, 7.007, 12.031], [4.848, 4.446, 7.399], [6.923, 8.059, 5.921], [3.56, 4.6, 5.146], [10.133, 6.742, 9.483], [3.898, 0.226, 14.659], [0.083, 6.417, 7.91], [1.6, 10.112, 9.359], [8.781, 2.547, 7.871], [7.06, 8.057, 10.795], [1.754, 2.715, 13.863], [3.694, 9.121, 11.21], [6.591, 3.886, 15.764], [0.452, 0.403, 5.743], [0.485, 10.52, 12.648], [10.4, 6.648, 6.3], [6.131, 1.59, 6.424], [0.796, 6.38, 10.584], [8.888, 6.875, 12.352], [1.228, 3.154, 5.348], [0.935, 3.619, 12.766], [7.602, 1.926, 6.983], [0.953, 1.858, 6.309], [9.828, 8.258, 10.002], [5.069, 4.354, 5.792], [8.782, 5.818, 9.677], [4.807, 8.966, 10.071], [6.86, 2.749, 11.369], [2.431, 1.623, 6.919], [10.278, 2.245, 7.364], [0.031, 1.098, 11.527], [7.71, 1.547, 10.698], [3.51, 1.493, 8.111], [5.62, 2.829, 5.472], [5.017, 1.381, 7.577], [2.765, 9.963, 15.519], [6.167, 4.219, 11.113], [8.871, 6.285, 5.813], [4.846, 0.47, 13.348], [0.638, 0.626, 10.126], [7.275, 6.494, 6.155], [4.673, 4.356, 11.696], [9.657, 5.934, 13.494], [2.263, 4.556, 7.409], [8.531, 4.134, 7.739], [6.787, 0.23, 10.464], [10.399, 9.663, 6.676], [6.222, 5.468, 5.4], [3.064, 0.186, 8.92], [3.67, 7.789, 12.17], [7.186, 9.444, 6.736], [10.268, 3.427, 19.06], [3.779, 10.206, 23.467], [2.562, 8.666, 19.014], [8.826, 4.537, 19.64], [9.015, 2.559, 21.465], [7.275, 7.766, 23.421], [7.281, 10.208, 23.47], [5.526, 3.807, 23.049], [5.582, 2.242, 19.318], [7.278, 1.148, 21.944], [7.207, 1.105, 19.803], [3.872, 5.614, 14.813], [3.776, 2.513, 23.416], [7.278, 8.967, 14.991], [3.781, 6.393, 21.943], [9.028, 0.029, 21.656], [0.54, 2.615, 11.592], [3.775, 4.956, 23.475], [9.078, 9.097, 13.987], [2.021, 2.553, 21.464], [0.281, 4.953, 23.479], [9.023, 7.807, 21.464], [5.53, 0.03, 21.652], [7.507, 6.361, 19.766], [0.793, 1.02, 19.766], [5.841, 1.325, 17.623], [1.578, 2.979, 19.387], [1.386, 0.302, 15.497], [2.006, 1.95, 17.717], [5.53, 9.058, 23.042], [5.524, 2.556, 21.461], [3.64, 4.722, 16.882], [7.276, 4.958, 23.479], [9.092, 7.469, 18.348], [1.632, 4.539, 16.029], [0.271, 2.511, 23.42], [9.025, 3.808, 23.054], [5.664, 5.496, 19.317], [5.53, 5.277, 21.659], [5.418, 8.365, 15.698], [7.278, 6.396, 21.949], [3.831, 3.02, 15.777], [3.744, 1.241, 19.764], [2.032, 9.055, 23.042], [0.282, 6.39, 21.947], [7.429, 5.579, 16.26], [3.926, 6.419, 19.76], [2.037, 7.802, 21.457], [7.27, 2.514, 23.422], [3.785, 7.764, 23.415], [9.029, 5.281, 21.667], [1.887, 6.736, 18.994], [3.778, 1.144, 21.942], [1.359, 2.54, 15.859], [-0.02, 6.277, 19.775], [9.995, 2.144, 15.461], [7.594, 0.117, 16.087], [0.286, 7.761, 23.414], [9.087, 9.375, 18.553], [2.03, 5.275, 21.657], [9.029, 9.059, 23.047], [6.176, 9.012, 18.567], [5.598, 6.04, 17.393], [0.279, 10.202, 23.472], [7.405, 10.384, 18.193], [2.323, 0.114, 18.869], [4.628, 3.876, 18.543], [2.026, 0.027, 21.653], [0.277, 1.143, 21.946], [2.027, 3.806, 23.049], [0.412, 7.299, 17.471], [5.531, 7.805, 21.457], [0.497, 6.852, 13.643], [6.538, 7.502, 13.406], [6.222, 10.229, 13.684], [2.956, 6.69, 17.167], [2.813, 6.025, 11.096], [1.382, 6.685, 15.674], [2.225, 4.71, 18.595], [2.583, 8.442, 14.956], [0.008, 8.382, 12.001], [3.985, 10.459, 12.06], [7.96, 7.661, 16.598], [3.298, 10.026, 17.05], [3.791, 3.765, 13.63], [6.961, 3.828, 19.543], [8.745, 5.819, 14.784], [2.135, 4.619, 12.436], [9.943, 0.329, 14.581], [5.876, 1.958, 15.628], [4.5, 8.224, 17.654], [4.442, 7.479, 14.143]]}, "notes_on_the_results": {"known_limit": "Where our DFT code holds a lanthanide's 4f shell in the core, it uses pslibrary's PAW files with an added f projector. That projector was set by agreement with VASP, so a repeat in VASP isn't wholly independent. "}, "run_times": ["melt and quench of 2 cells with the learned potential PET-MAD, 64 runs (164 atoms): 2,062 to 6,628 s each on 4 vCPUs (AMD EPYC, Intel Xeon).", "r²SCAN relaxation in our DFT code, 128 runs (164 atoms): 166 to 1,168 s each on 16 vCPUs (AMD EPYC, Intel Xeon).", "HSE06 single point in our DFT code, 4 runs (164 atoms): 522 to 1,091 s each on 16 vCPUs (AMD EPYC, Intel Xeon)."]}